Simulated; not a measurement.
{"formula": "KCuPO4·H2O", "space_group": "P2_1/c", "property": "a calculation that gave no result", "of": {"calculation": "magnetocrystalline anisotropy", "settings": {"functional": "r2SCAN", "self-consistent": false}}, "method": {"name": "magnetocrystalline anisotropy, for the crystal as relaxed in r²SCAN+U (U = 3 eV on Cu)", "program": "dft"}, "notes": ["The remaining notes are on the crystal's structure and ground state.", "In our tests on ten oxides and oxychlorides of divalent Cu, the gap in r²SCAN with a U missed measured ones by 0.4 eV on average, and was from 1.0 too narrow to 0.4 too wide.", "r²SCAN+U can choose the wrong magnetic order, or give one to a crystal that really has none."], "structure": {"cell": {"a": 10.51, "b": 6.793, "c": 6.693, "beta": 93.4}, "sites": [["K", "4e", 0.182, 0.0766, 0.4565], ["Cu", "4e", 0.4933, 0.2045, 0.721], ["H", "4e", 0.0884, 0.6202, 0.3362], ["H", "4e", 0.1015, 0.7205, 0.6685], ["P", "4e", 0.323, 0.5316, 0.4968], ["O", "4e", 0.0481, 0.6711, 0.2115], ["O", "4e", 0.1868, 0.5299, 0.5569], ["O", "4e", 0.3367, 0.1165, 0.8244], ["O", "4e", 0.3671, 0.7417, 0.4441], ["O", "4e", 0.417, 0.0348, 0.1788]], "relaxed_in": "r²SCAN+U (U = 3 eV on Cu)", "starting_structure": "a measured one from the Crystallography Open Database"}, "ground_state": {"method": "r²SCAN+U", "program": "dft", "energy_above_hull_meV_per_atom": 0, "magnetic_order": "antiferromagnetic"}, "notes_on_the_results": {"notes": ["The anisotropy is not settled, since second variation couldn't be solved, and self-consistent runs alone aren't made for an order of so low a symmetry. The finest k-mesh has 24 points, with a smearing of 0.05 eV."]}, "run_times": {"this_calculation": ["r²SCAN single point with force-theorem magnetic anisotropy, stopped by an error (40 atoms, 24 k-points, spin-polarised): 2.6 min on 16 vCPUs (AMD EPYC).", "r²SCAN single point (40 atoms, 24 k-points, spin-polarised): 52 s on 16 vCPUs (AMD EPYC).", "pymatgen, Ewald sums of magnetic dipoles: 1 s on 4 vCPUs (Intel Xeon).", "Together these used 56 vCPU-minutes."]}}